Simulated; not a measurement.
{"formula": "BaAu2F12", "space_group": "P-43m", "property": "spin–orbit splittings at the band edges", "method": {"name": "r²SCAN with spin–orbit coupling", "program": "dft", "known_error": "In our tests on 11 semiconductors with no atom heavier than tellurium, r²SCAN's split-off energies were typically 5% under the measured ones (in Carrier and Wei, arXiv:cond-mat/0403409), while its gaps are usually too narrow, and its spin splittings have had only one test against measurement (Sakano et al., arXiv:1205.3005)."}, "notes": ["The bands, and so the gap, were made self-consistent with spin–orbit coupling, with no atom moved.", "Coordinates of k are in the reciprocal axes of the conventional cell.", "The remaining notes are on the crystal's structure and ground state.", "A real form can lie above another if it is made at high pressure or temperature. DFT can also misrank two forms, as r²SCAN puts rutile above anatase, and hcp Co above bcc.", "In our tests on compounds of Rh, Ir, Pd, Pt or Au with oxygen or a halogen, the gap in r²SCAN was typically 30 to 50% narrower than HSE06's, which may itself be too wide.", "With spin–orbit coupling a gap in r²SCAN is usually too narrow, so it needn't be nearer the real one than the gap without."], "caution": "The crystal's structure or ground state is in some doubt; see the notes after the results.", "structure": {"cell": {"a": 10.267}, "sites": [["Ba", "1a", 0, 0, 0], ["Ba", "3d", 0.5, 0, 0], ["Au", "4e", 0.2141, 0.2141, 0.2141], ["Au", "4e", 0.7164, 0.7164, 0.7164], ["F", "12i", 0.0858, 0.0858, 0.2654], ["F", "12i", 0.1578, 0.1578, 0.6496], ["F", "12i", 0.3356, 0.3356, 0.1507], ["F", "12i", 0.4049, 0.4049, 0.7804]], "relaxed_in": "r²SCAN", "starting_structure": "a measured one from the Crystallography Open Database"}, "values": {"r²SCAN_gap_without_the_coupling_eV": 1.95, "r²SCAN_gap_with_the_coupling_eV": 1.77, "valence_top_at": "near k = (0.17, 0.17, 0.17)", "conduction_bottom_at": "Γ", "valence_spin_splitting_meV": 6, "conduction_spin_splitting_meV": 0}, "ground_state": {"method": "r²SCAN", "program": "dft", "energy_above_hull_meV_per_atom": 39, "magnetic_order": "none"}, "notes_on_the_results": {"notes": ["Without the coupling, neither edge is a threefold level that lies clear of the other bands, so no split-off energy is given.", "Spins at the valence edge: the band's two branches lie 5.8 meV apart. The edge lies 0.177 Å⁻¹ from Γ, where time reversal makes them meet, and 2.3 meV higher than the band there. At Γ the level is fourfold, or nearly, so no one linear coefficient describes it.", "Spins at the conduction edge: the band's two branches lie within 1 meV of each other. At Γ the level is fourfold, or nearly, so no one linear coefficient describes it.", "The remaining notes are on the crystal's structure and ground state.", "The crystal's relaxation moved far from the starting structure.", "Its volume ends 12% larger than in the measured structure from which it began, which is beyond the usual error.", "The crystal lies 39 meV per atom above another structure of this formula, one built by analogy with a form of BaSb₂F₁₂, in space group P1.", "The ground state's band edges weren't searched for again with spin–orbit coupling, so its gap with that may be too wide."]}, "run_times": {"this_property": ["r²SCAN+SOC single point with band energies (60 atoms, 3×3×3 k-mesh, with a search for the band edges over many further k-points): 6.5 min on 16 vCPUs (AMD EPYC)."]}}